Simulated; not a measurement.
{"formula": "Zr2Cu3Ga4", "space_group": "Cmce", "property": "orbital make-up of the electronic states", "method": {"name": "r²SCAN, with Löwdin's projections of the states", "program": "our DFT code", "known_error": "In our tests on 61 crystals, our DFT code and VASP agreed within 0.05 eV on a centre and 1 point on a share nine times in ten, but another choice of orbitals often changes a share by 10 to 60% of itself, and typically moves a centre by 0.1 eV, or by 0.3 for an early metal's d and 0.7 for a metal's p."}, "notes": ["Our DFT code projects the states on free atoms' orbitals, made orthogonal by Löwdin's method, and our own script averages over energy, so counts and shares are approximate.", "A shell's centre is the mean energy of the middle 80% of its filled states, over all its element's atoms, and its marks are the means around their 10% and 90% points. Its count includes its share of the bonds, so a formally empty shell has one too.", "Energies are from the Fermi level, and states are counted down to −12 eV, or −17 for Zr 4d, Ga 4s and Ga 4p. A shell may have gaps between its marks, so its centre is a mean and needn't be a level. Weight in a distant band can pull a mark far out, and the centre too.", "Densities of states are of both spins, and are converged to about 5%, except beside narrow peaks and in dips. Those at the Fermi level are averaged over about 0.1 eV, so beside a steep edge they take in its tail.", "The rest of the states lies in shells that aren't named, such as most elements' outer s, or in no orbital, as between the atoms. Most metals' empty p shells aren't projected on, so their neighbours' counts and shares take in part of that weight."], "structure": {"cell": {"a": 5.372, "b": 14.33, "c": 7.201}, "sites": [["Zr", "8f", 0, 0.1026, 0.3985], ["Cu", "4a", 0, 0, 0], ["Cu", "8e", 0.25, 0.2655, 0.25], ["Ga", "8e", 0.25, 0.4371, 0.25], ["Ga", "8f", 0, 0.1767, 0.0194]], "relaxed_in": "r²SCAN", "starting_structure": "a calculated one from the Alexandria database"}, "values": {"filled_shells": {"Zr 4d": {"electrons_per_atom": 3.1, "centre_eV": -1.95, "lower_mark_eV": -5.9, "upper_mark_eV": -0.4}, "Cu 3d": {"electrons_per_atom": 9.7, "centre_eV": -3.59, "lower_mark_eV": -4.5, "upper_mark_eV": -2.5}, "Ga 4s": {"electrons_per_atom": 1.1, "centre_eV": -6.84, "lower_mark_eV": -9.8, "upper_mark_eV": -2.2}, "Ga 4p": {"electrons_per_atom": 2.5, "centre_eV": -3.34, "lower_mark_eV": -7.7, "upper_mark_eV": -0.7}}, "states_at_the_fermi_level_per_eV_per_atom": 0.32, "mean_states_per_eV_per_atom_in_ranges_from_the_fermi_level": {"−1.5 to 0 eV": 0.54, "−0.3 to 0 eV": 0.35, "0 to 0.3 eV": 0.35, "0 to 1.5 eV": 0.32}, "shares_at_the_fermi_level_percent": {"Zr 4d": 49, "Ga 4p": 31, "Cu 3d": 10, "Ga 4s": 3, "the rest": 6}, "states_at_the_fermi_level_per_eV_per_atom_of_its_element": {"Zr 4d": 0.71, "Cu 3d": 0.098, "Ga 4s": 0.022, "Ga 4p": 0.22}}, "ground_state": {"method": "r²SCAN", "program": "our DFT code", "energy_above_hull_meV_per_atom": 7, "magnetic_order": "none"}, "notes_on_the_results": {"notes": ["Within 1.5 eV of the Fermi level the density of states, per eV and atom and averaged over about 0.1 eV, is highest (0.72) at −0.60 eV. Within 1.5 eV of the Fermi level it is lowest (0.16) at +1.00 eV."]}, "run_times": {"this_property": ["Our DFT code, r²SCAN single point with density of states (18 atoms, 245 k-points, 1,521-point k-mesh for the density of states): 76 s on 16 vCPUs (AMD EPYC)."]}}